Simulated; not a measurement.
{"formula": "Y2ZrS5", "space_group": "Pnma", "property": "Bader charges", "method": {"name": "r²SCAN, with Bader's analysis of the density", "program": "our DFT code", "known_error": "In our tests on over 100 crystals, our DFT code's and VASP's mean charges of an element differed by 0.01 e in the median, and by about 0.3 e at most, in perchlorates, where our DFT code's match a calculation with all the electrons."}, "notes": ["Sites are numbered by element in the order of the structure's list, and are given only where an element's atoms differ by 0.05 e or more.", "A Bader charge is not an oxidation state: in a salt it's usually smaller, and in an alloy it also counts how the atoms share the space.", "Our own script averages the atoms' charges, and gives any maximum of the density on a bond between two like atoms of a non-metal or metalloid to those atoms.", "The remaining notes are on the crystal's structure and ground state.", "The gap in r²SCAN is typically 20 to 30% too narrow, by our tests."], "values": {"mean_charges_e": {"Y": 2.03, "Zr": 2.19, "S": -1.25}, "charges_of_unlike_sites_e": {"S1": -1.3, "S2": -1.3, "S3": -1.28, "S4": -1.19}, "mean_basin_volumes_Å3": {"Y": 14.3, "Zr": 12.3, "S": 24.5}}, "structure": {"cell": {"a": 11.599, "b": 7.752, "c": 7.267}, "sites": [["Y", "8d", 0.1791, 0.0026, 0.0201], ["Zr", "4c", 0.494, 0.25, 0.0774], ["S", "4c", 0.208, 0.25, 0.3084], ["S", "4c", 0.3186, 0.25, 0.8305], ["S", "4c", 0.497, 0.25, 0.4487], ["S", "8d", 0.0949, 0.0366, 0.6597]], "relaxed_in": "r²SCAN", "starting_structure": "a calculated one from the Materials Project"}, "ground_state": {"method": "r²SCAN", "program": "our DFT code", "energy_above_hull_meV_per_atom": 0, "magnetic_order": "none"}, "run_times": {"this_property": ["Our DFT code, r²SCAN single point with Bader charges (32 atoms, 72 k-points): 16 s on 16 vCPUs (AMD EPYC)."]}}